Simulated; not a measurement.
{"formula": "Hf2TiS6", "space_group": "C2/m", "property": "point defect", "of": {"defect": "Hf on Ti's site"}, "method": {"name": "DD-RSH-CAM supercell at one k-point, with the atoms held where r²SCAN+rVV10 left them after a search in PBEsol, and corrected for its size", "program": "VASP 6.6.1, with our DFT code for the band gap and the permittivities, and pydefect 0.10.1 for the correction"}, "notes": ["Charges from +2 to −2 were calculated, in a supercell of 54 atoms whose images lie 10.7 Å apart. There, at one mean-value k-point, away from Γ, VASP relaxed 16 defect structures with PBEsol, and then, with r²SCAN+rVV10, the best at each charge that the defect held. A relaxation stops, often at its first step in the second functional, once it is predicted to gain under 4 meV more in the first or 8 meV in the second, and that gain is counted. One that runs out of steps may have up to 50 meV left. The size correction (after Kumagai and Oba) uses a static permittivity of 6 to over 200 by axis.", "Where Hf has a partly filled d or f shell, its levels are less sure, since its structures and spins come from semilocal functionals, and a hybrid too can misplace such a shell.", "An electron that might trap itself beside it wasn't sought. Only the nearest neighbours are listed, so longer bonds may be left out."], "caution": "The crystal's structure or ground state is in some doubt; see the notes after the results.", "values": {"host_band_gap_eV": 1.52, "stable_charges": [0], "transition_levels": []}, "structure": {"cell": {"a": 13.21, "b": 3.564, "c": 8.495, "beta": 105.65}, "sites": [["Hf", "4i", 0.3342, 0, 0.6719], ["Ti", "2a", 0, 0, 0], ["S", "4i", 0.0262, 0, 0.2949], ["S", "4i", 0.306, 0, 0.3623], ["S", "4i", 0.3689, 0, 0.9778]], "relaxed_in": "r²SCAN+rVV10", "starting_structure": "a calculated one from the Alexandria database"}, "ground_state": {"method": "r²SCAN+rVV10", "program": "our DFT code", "energy_above_hull_meV_per_atom": 14, "magnetic_order": "none"}, "notes_on_the_results": {"notes": ["VASP then ran DD-RSH-CAM on one of the defect's structures and on the perfect cell, with the atoms held. Those are the states that were stable in r²SCAN or might become so, with any other spin that lay lowest in PBEsol but that neither of the two could hold, and the hybrid hasn't tested any other charge. The valence-band top is the perfect cell's highest level, moved by r²SCAN's step from its k-point to the true top, and the gap of 1.5 eV is DD-RSH-CAM's by our DFT code. These values leave out spin–orbit coupling, which hardly changes the ground state's gap. DD-RSH-CAM's share of exact exchange falls from 100% at short range to 11% at long range, which is the inverse of the crystal's electronic permittivity, and is half way between at 0.4 Å. Where a band edge is made of d levels whose shell isn't full, DD-RSH-CAM's gap can be far too wide: by 1 to 3 eV in the monoxides from MnO to NiO (Liu et al., 2020, J. Phys.: Condens. Matter 32, 015502). In our tests it is 0.7 eV too wide in TiO₂, whose shell is empty, and in LiCoO₂, whose cobalt has no moment, it is 6.5 eV where HSE06 gives 4.2.", "The defect is neutral at every Fermi level, with no level found in the gap. No positive state was found to be stable in the gap. No negative state was found to be stable in the gap.", "Counting from the valence-band top, the study from r²SCAN+rVV10's energies, in HSE06's gap of 1.3 eV, has no level in the gap.", "At a charge of 0, it has 6 S at 2.52 to 2.55 Å, where Ti had 6 S at 2.45 Å.", "The remaining notes are on the crystal's structure and ground state.", "At its size, the gap in r²SCAN+rVV10 is typically 20 to 40% too narrow, by our tests, and can be under half the real one."], "on_the_method": {"known_error": "This sort of defect wasn't checked systematically, but donors' levels deeper than 0.1 eV were 0.4 eV from measured ones on average, and anion vacancies' 0.2 eV."}}, "run_times": {"this_property": ["Our DFT code, r²SCAN DFPT permittivity and Born charges with their ground state (9 atoms, 225 k-points, further k-points of its own for the field's response): 39 s on 16 vCPUs (AMD EPYC).", "Our DFT code, RPA@r²SCAN dielectric matrix at one q-point with its ground state (9 atoms, 3 k-points, 803 empty bands, 150 eV screening cutoff): 11 s on 16 vCPUs (AMD EPYC).", "Our DFT code, DD-RSH-CAM single point (9 atoms, 96 k-points): 64 min on 16 vCPUs (Intel Xeon).", "Our DFT code, DD-RSH-CAM's screened stand-in single point with band energies (9 atoms, 96 k-points, bands at 8 k-points): 2.5 h on 16 vCPUs (Intel Xeon).", "Our DFT code, r²SCAN single point, 2 runs (9 atoms): 7 s (60 k-points) and 16 s (225 k-points) on 4 vCPUs (AMD EPYC).", "Our DFT code, r²SCAN single point with band energies (9 atoms, 120 k-points, bands at 206 k-points): 10 s on 16 vCPUs (AMD EPYC).", "Our DFT code, r²SCAN single point with band energies (9 atoms, 120 k-points, bands at 52 k-points): 15 s on 4 vCPUs (AMD EPYC).", "Our DFT code, HSE06 single point with band energies (9 atoms, 96 k-points, bands at 8 k-points): 60 min on 16 vCPUs (AMD EPYC).", "Our DFT code, r²SCAN single point with band energies (9 atoms, 135 k-points, bands at 4 k-points): 9 s on 4 vCPUs (AMD EPYC).", "Our DFT code, r²SCAN DFPT Γ-point phonons, permittivity and Born charges with their ground state (9 atoms, 225 k-points, further k-points of its own for the field's response): 67 s on 16 vCPUs (AMD EPYC).", "Our DFT code, r²SCAN DFPT Γ-point phonons with their ground state (9 atoms, 960 k-points): 1.7 min on 16 vCPUs (AMD EPYC).", "pydefect, finite-size charge corrections, 15 runs: 2 to 5 s each on 4 vCPUs (Intel Xeon), summing to 47 s.", "Its runs, timed or not, include those on the perfect crystal, and the semilocal search for the defect's structures."]}}